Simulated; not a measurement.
{"formula": "RhGaAl4", "space_group": "I4_1/amd", "property": "plasma frequency and Fermi velocity", "method": {"name": "r²SCAN", "program": "The DFT code and BoltzTraP2 26.3.1", "known_error": "In our tests on 28 metals, its plasma frequencies missed the measured ones by 13% in the median and were mostly too high, most of all in the magnets Fe and FeSn, at 1.7 and 2.6 times the measured."}, "notes": ["BoltzTraP2 interpolated the bands from 1590 irreducible k-points. The sums over the Fermi surface are at 300 K, without spin–orbit coupling. The plasma frequency is Drude's, unscreened. All electrons are taken to have one mean free path λ, which isn't calculated. Correlations that make electrons heavier are left out."], "structure": {"origin_choice": 2, "cell": {"a": 5.951, "c": 11.746}, "sites": [["Rh", "4a", 0, 0.75, 0.125], ["Ga", "4b", 0, 0.25, 0.375], ["Al", "16f", 0.2327, 0, 0]], "relaxed_in": "r²SCAN", "starting_structure": "a calculated one from the Alexandria database"}, "values": {"plasma_frequency_eV": 5.54, "rms_fermi_velocity_1e5_m_per_s": 8.37, "resistivity_times_mean_free_path_1e-16_ohm_m2": 14.5, "lowest_plasma_frequency_eV": 5.44, "highest_plasma_frequency_eV": 5.74, "resistivity_times_mean_free_path_along_best_axis_1e-16_ohm_m2": 13.8, "resistivity_times_mean_free_path_along_worst_axis_1e-16_ohm_m2": 14.9}, "ground_state": {"method": "r²SCAN", "program": "dft", "energy_above_hull_meV_per_atom": 21, "magnetic_order": "none"}, "notes_on_the_results": {"notes": ["The plasma frequency is 5.44 eV in the ab plane and 5.74 along c, with a root mean square of 5.54. On their own k-mesh, these sums have 0.29 states per eV and atom at the Fermi level.", "The resistivity times λ is 14.9 × 10⁻¹⁶ Ω m² in the ab plane and 13.8 along c, with a harmonic mean of 14.5."]}, "run_times": {"this_property": ["r²SCAN single point with band energies (12 atoms, 245 k-points, bands at 46 k-points): 12 s on 4 vCPUs (AMD EPYC).", "r²SCAN single point with band energies, 8 runs (12 atoms, 245 k-points): from 7 s (bands at 100 k-points) to 31 s (bands at 1,590 k-points) on 16 vCPUs (AMD EPYC), summing to 2.1 min.", "BoltzTraP2, band interpolation and Boltzmann transport, 5 runs (12 atoms, 6 bands): from 9 s (46 irreducible k-points) to 23 s (1,590 irreducible k-points) on 4 vCPUs (AMD EPYC), summing to 66 s.", "Together these used 39 vCPU-minutes."]}}